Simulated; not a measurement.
{"material": "amorphous Al₆₄Ti₂₀Si₁₆ oxide", "family": "amorphous high-κ oxides", "design": {"base": "Al", "second": "Si", "second_percent": 16, "third": "Ti", "third_percent": 20, "fourth": null, "fourth_percent": 0, "nitrogen": 0}, "nominal_atomic_percent": {"Al": 23.88, "O": 62.69, "Si": 5.97, "Ti": 7.46}, "method": "The learned potential PET-MAD-S 1.6 cooled 6 melts of about 100 atoms (starting temperature 2900 to 3200 K) at 64 to 70 K/ps, with its pressure corrected to DFT's, to 45% of their starting temperature, and then to 300 K in a few ps. r²SCAN+rVV10 then relaxed each glass's atoms and volume at 0 K. Springs kept the hot anions from pairing. So fast a quench leaves more disorder than a real glass has, and the composition may really crystallise or unmix. VASP then calculated the cells in r²SCAN+rVV10 at one k-point, without spin. A cell counts as relaxed if no force is over 0.15 eV/Å. A learned potential proposes how the ions follow a strain or a field, and directions in which it slides are pinned. That can leave one cell's modulus a fifth too high. The moduli are Voigt's averages, an upper bound. Neighbours are counted within 1.32 times the cation's usual distance to its three nearest anions, and their means are over the cations. The mean bond length averages each kind of bond's median. The formation energy is from the elements' crystals and molecules, whose runs had their own cutoff and k-meshes, with no correction. The electrons' responses are plain r²SCAN's. The spectrum is of independent electrons on a finer mesh, with the empty bands raised by HSE06's shift. Tauc's line is fitted where α is 30,000 to 200,000 per cm, and no gap is given where it ends well below the cells' lowest transitions. The index is at 633 nm, from ε∞ in a finite field, with that spectrum's dispersion.", "check_against_measurements": {"summary": "Against measurements on dense films and bulk glasses of oxides and oxynitrides, this method's mean error, and its root-mean-square error in a change, were: density 1% low and 5% (45 cases); Young's modulus 18% low and 21% (29 cases); index 1% high and 3% (34 cases); dielectric constant κ 3% low and 37% (76 cases); Tauc gap 13% low and 23% (31 cases, and 1 with no value). Over amorphous materials of all sorts, they were 1% high and 2% for 50 bond lengths, and 1% high and 13% for 53 coordination numbers. No formation energy or thermal conductivity was compared.", "properties": {"density": {"bar": "met", "least_change_taken_as_resolved": "12%"}, "Young's modulus": {"bar": "missed, with an error in a change of 21% (23% among films), against a bar of 11% and 64% for predicting no change", "least_change_taken_as_resolved": "26%"}, "refractive index": {"bar": "missed, with an error in a change of 4.1% among films, against a bar of 3.5% and 19% for predicting no change", "least_change_taken_as_resolved": "7%"}, "dielectric constant κ": {"bar": "missed, with an error in a change of 37% (45% among films), against a bar of 15% and 90% for predicting no change", "least_change_taken_as_resolved": "57%"}, "Tauc gap": {"bar": "missed, with an error in a change of 23%, against a bar of 9% and 39% for predicting no change", "least_change_taken_as_resolved": "26%"}, "mean bond length": {"bar": "missed, with an error in a change of 2.7% among films, against a bar of 2% and 22% for predicting no change", "least_change_taken_as_resolved": "4%"}, "mean coordination number": {"bar": "missed, with an error in a change of 13% (15% among films), against a bar of 10% and 69% for predicting no change", "least_change_taken_as_resolved": "17%"}}}, "density_g_per_cm3": {"mean": 3.234, "standard_error": 0.043, "cells": 6}, "youngs_modulus_gpa": {"mean": 142.503, "standard_error": 3.031, "cells": 6}, "refractive_index": {"mean": 1.801, "standard_error": 0.009, "cells": 4}, "static_dielectric_constant": {"mean": 10.284, "standard_error": 0.528, "cells": 4}, "tauc_gap_ev": {"mean": 4.398, "standard_error": 0.066, "cells": 4}, "mean_coordination": {"mean": 4.742, "standard_error": 0.045, "cells": 6}, "mean_bond_length_angstrom": {"mean": 1.823, "standard_error": 0.005, "cells": 6}, "formation_energy_ev_per_atom": {"mean": -3.174, "standard_error": 0.005, "cells": 6}, "reuss_lower_bound_on_youngs_modulus_gpa": 135.154, "neighbours": {"Al": {"O": {"number": 4.701, "median_distance_angstrom": 1.823}}, "O": {"Al": {"number": 1.791, "median_distance_angstrom": 1.823}, "Si": {"number": 0.384, "median_distance_angstrom": 1.63}, "Ti": {"number": 0.648, "median_distance_angstrom": 1.939}}, "Si": {"O": {"number": 4.028, "median_distance_angstrom": 1.63}}, "Ti": {"O": {"number": 5.444, "median_distance_angstrom": 1.939}}}, "spectrum": {"note": "Near and below the gap it includes the defect states that so fast a quench leaves.", "photon_energy_ev": [3.4, 3.9, 4.4, 4.9, 5.4, 5.9, 6.4, 6.9, 7.4], "epsilon_2": [0.0, 0.002, 0.012, 0.198, 0.852, 1.489, 1.879, 1.722, 1.828]}, "notes_on_the_results": {"remarks": ["HSE06's highest filled and lowest empty levels at Γ, which may be a defect's, lie 4.67, 4.30, 4.03, 4.50 eV apart in the cells. It puts the six levels on each side of the gap 1.33 eV further apart, on average, than r²SCAN does.", "Tauc's line is fitted to the cells' mean r²SCAN spectrum of independent electrons, raised by that much, where α is 30,000 to 200,000 cm⁻¹. α first reaches 10,000 cm⁻¹ at 4.70 eV and 100,000 cm⁻¹ at 5.35 eV.", "The cells' own indices are 1.778, 1.812, 1.797, 1.818, and those cells' mean density is 3.231 g/cm³."]}, "run_times": ["melt and quench on the learned potential PET-MAD-S 1.6 (with VASP's single points, to correct its pressure), 6 runs (99 to 102 atoms): 3,537 to 7,525 s each on 4 vCPUs (AMD EPYC, Intel Xeon).", "r²SCAN+rVV10 relaxation in VASP, 6 runs (99 to 102 atoms): 273 to 1,235 s each on 16 vCPUs (AMD EPYC, Intel Xeon).", "r²SCAN response to a field in VASP, 4 runs (99 to 102 atoms): 987 to 1,408 s each on 16 vCPUs (AMD EPYC).", "r²SCAN+rVV10 force constants in VASP, 4 runs (99 to 102 atoms): 800 to 882 s each on 16 vCPUs (AMD EPYC).", "r²SCAN+rVV10 elastic constants in VASP, 6 runs (99 to 102 atoms): 700 to 1,340 s each on 16 vCPUs (AMD EPYC, Intel Xeon).", "HSE06 levels in VASP, 4 runs (99 to 102 atoms): 145 to 202 s each on 16 vCPUs (AMD EPYC, Intel Xeon).", "r²SCAN optical spectrum in VASP, 4 runs (99 to 102 atoms): 495 to 1,287 s each on 16 vCPUs (AMD EPYC)."]}